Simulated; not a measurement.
{"formula": "La6As5Se", "space_group": "C2/m", "property": "electric field gradients and quadrupole couplings", "method": {"name": "r²SCAN+rVV10", "program": "dft", "known_error": "In our tests on 74 crystals, 83 quadrupole couplings of various elements lay typically 10% from the measured ones, and within 25% four times in five, though small ones can be far off."}, "notes": ["The gradients are for atoms at rest. Vzz is the tensor's principal value of largest size. A coupling is the size of eQVzz/h, for the isotope's tabulated quadrupole moment Q (Stone, IAEA, INDC(NDS)-0833, 2021). A site's number counts its element's sites in the structure's order."], "caution": "Some of these results are doubtful; see the notes after them.", "structure": {"cell": {"a": 7.541, "b": 13.068, "c": 7.54, "beta": 109.47}, "sites": [["La", "4i", 0.2466, 0, 0.7529], ["La", "8j", 0.2469, 0.1689, 0.2474], ["As", "2a", 0, 0, 0], ["As", "4g", 0, 0.3345, 0], ["As", "4h", 0, 0.1669, 0.5], ["Se", "2d", 0, 0.5, 0.5]], "relaxed_in": "r²SCAN+rVV10", "starting_structure": "a calculated one from the Alexandria database"}, "values": {"sites": {"La1": {"Vzz_1e21_V_per_m2": 3.65, "asymmetry": 0.06, "isotope": "139La", "quadrupole_coupling_size_MHz": 18.2, "highest_NQR_line_MHz": 3.89}, "La2": {"Vzz_1e21_V_per_m2": 3.78, "asymmetry": 0.02, "isotope": "139La", "quadrupole_coupling_size_MHz": 18.8, "highest_NQR_line_MHz": 4.03}, "As1": {"Vzz_1e21_V_per_m2": -1.75, "asymmetry": 0.67, "Vzz_axis": "towards a neighbouring La", "isotope": "75As", "quadrupole_coupling_size_MHz": 13.1, "highest_NQR_line_MHz": 7.04}, "As2": {"Vzz_1e21_V_per_m2": 0.95, "asymmetry": 0.19, "Vzz_axis": "at 79° to its shortest bond (to La)", "isotope": "75As", "quadrupole_coupling_size_MHz": 7.12, "highest_NQR_line_MHz": 3.58}, "As3": {"Vzz_1e21_V_per_m2": -0.59, "asymmetry": 0.17, "Vzz_axis": "at 54° to its shortest bond (to La)", "isotope": "75As", "quadrupole_coupling_size_MHz": 4.4, "highest_NQR_line_MHz": 2.21}, "Se": {"Vzz_1e21_V_per_m2": null}}}, "ground_state": {"method": "r²SCAN+rVV10", "program": "dft", "energy_above_hull_meV_per_atom": 0, "magnetic_order": "none"}, "notes_on_the_results": {"notes": ["In 10²¹ V/m², Vzz comes out as −0.09 (asymmetry 0.89) at Se. That isn't given as a value, since it changes much with the k-points.", "At As2, a coarser mesh of k-points changes the gradient by 6%.", "At As3, a coarser mesh of k-points changes the gradient by 12%.", "By Löwdin's projections, As1's p orbital along the axis of Vzz holds 1.33 electrons, and the two across it 1.32 each on average; As2's p orbital along the axis of Vzz holds 1.32 electrons, and the two across it 1.32 each on average; As3's p orbital along the axis of Vzz holds 1.32 electrons, and the two across it 1.33 each on average. These counts move charge from anions to cations, so they compare only between sites with like neighbours, and to about 0.03 electron. In our tests an imbalance of under 0.2 electron followed the gradient poorly.", "At La1 and La2, a coarser mesh of k-points may change the gradient by up to a quarter, or by 0.04 × 10²¹ V/m² where it is small.", "Where the asymmetry is near 1, Vzz's sign and axis say little."]}, "run_times": {"this_property": ["r²SCAN+rVV10 single point with electric field gradients, 2 runs (12 atoms): 20 s (294 k-points) and 28 s (576 k-points) on 16 vCPUs (AMD EPYC).", "r²SCAN+rVV10 single point (12 atoms, 294 k-points): 31 s on 16 vCPUs (AMD EPYC).", "Together these used 21 vCPU-minutes."]}}